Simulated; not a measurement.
{"formula": "Ni4Ta2O9", "space_group": "P-3c1", "property": "effective masses", "method": {"name": "r²SCAN+U without spin–orbit coupling or phonons, as the bare bands' conductivity masses, averaged over each edge's carriers at 300 K", "program": "The DFT code and BoltzTraP2 26.3.1"}, "notes": ["A carrier's mass is the harmonic mean over directions.", "The distance to the next band is the least at one k-point, among the states within 0.1 eV of the edge.", "Spin–orbit coupling on its heavy atoms can change the masses markedly.", "The moments are held in their order, which a real crystal may have lost at 300 K. Another order, even of nearly the same energy, can halve or double a heavy mass.", "These masses can depend strongly on the U, and with the same U two codes differed by a quarter in one of our tests. Real carriers in such a crystal may hop as small polarons, which are left out.", "The remaining notes are on the crystal's structure and ground state.", "In our tests on oxides of divalent Mn or Ni, the gap in r²SCAN with a U was mostly too narrow, by up to 1.8 eV.", "r²SCAN+U can choose the wrong magnetic order, or give one to a crystal that really has none."], "caution": "Some of these results are doubtful; see the notes after them.", "values": {"electron_mass_mₑ": 12, "electron_masses_by_direction_mₑ": {"in the ab plane": 11, "along c": 15}, "electron_density_of_states_mass_mₑ": 11, "effective_density_of_conduction_states_at_300_K_per_cm3": 9.3e+20, "conduction_bottom_at": "K", "distance_to_the_next_conduction_band_of_its_spin_eV": 0.0, "hole_mass_mₑ": 7.0, "hole_masses_by_direction_mₑ": {"in the ab plane": 5.6, "along c": 14}, "hole_density_of_states_mass_mₑ": 7.9, "effective_density_of_valence_states_at_300_K_per_cm3": 5.6e+20, "valence_top_at": "Γ", "distance_to_the_next_valence_band_of_its_spin_eV": 0.0}, "structure": {"cell": {"a": 5.105, "c": 14.093}, "sites": [["Ni", "4d", "1/3", "2/3", 0.0121], ["Ni", "4d", "1/3", "2/3", 0.3139], ["Ta", "4c", 0, 0, 0.1433], ["O", "6f", 0.2907, 0, 0.25], ["O", "12g", 0.0228, 0.3458, 0.9161]], "relaxed_in": "r²SCAN+U (U = 2.4 eV on Ni)", "starting_structure": "a calculated one from the Alexandria database"}, "ground_state": {"method": "r²SCAN+U", "program": "dft", "energy_above_hull_meV_per_atom": 17, "magnetic_order": "antiferromagnetic"}, "notes_on_the_results": {"notes": ["Two bands of one spin meet at the valence top, to within 5 meV."], "on_the_method": {"known_error": "We have no test on magnets or on bands as narrow as its electrons' and holes', whose masses depend strongly on the functional and the U, and whose real carriers often hop as small polarons."}}, "run_times": {"this_property": ["r²SCAN+U single point with band energies, 7 runs (30 atoms, 144 k-points, spin-polarised): from 31 s (bands at 4 k-points) to 2.4 min (bands at 160 k-points) on 16 vCPUs (AMD EPYC), summing to 12 min.", "BoltzTraP2, band interpolation and Boltzmann transport (30 atoms, 24 bands, 108 irreducible k-points): 10 s on 4 vCPUs (AMD EPYC).", "Together these used 3.2 vCPU-hours."]}}